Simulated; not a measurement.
{"formula": "CaTi2Ir2", "space_group": "I4/mmm", "property": "plasma frequency and Fermi velocity", "method": {"name": "r²SCAN", "program": "The DFT code and BoltzTraP2 26.3.1", "known_error": "In our tests on 28 metals, its plasma frequencies missed the measured ones by 13% in the median and were mostly too high, most of all in the magnets Fe and FeSn, at 1.7 and 2.6 times the measured."}, "notes": ["BoltzTraP2 interpolated the bands from 525 irreducible k-points. The sums over the Fermi surface are at 300 K, without spin–orbit coupling. The plasma frequency is Drude's, unscreened. All electrons are taken to have one mean free path λ, which isn't calculated. Correlations that make electrons heavier are left out."], "values": {"plasma_frequency_eV": 3.34, "rms_fermi_velocity_1e5_m_per_s": 3.23, "resistivity_times_mean_free_path_1e-16_ohm_m2": 16.0, "lowest_plasma_frequency_eV": 3.14, "highest_plasma_frequency_eV": 3.71, "resistivity_times_mean_free_path_along_best_axis_1e-16_ohm_m2": 13.8, "resistivity_times_mean_free_path_along_worst_axis_1e-16_ohm_m2": 17.4}, "structure": {"cell": {"a": 4.226, "c": 10.849}, "sites": [["Ca", "2a", 0, 0, 0], ["Ti", "4d", 0, 0.5, 0.25], ["Ir", "4e", 0, 0, 0.3801]], "relaxed_in": "r²SCAN", "starting_structure": "a calculated one from the Open Quantum Materials Database"}, "ground_state": {"method": "r²SCAN", "program": "dft", "energy_above_hull_meV_per_atom": 0, "magnetic_order": "none"}, "notes_on_the_results": {"notes": ["The plasma frequency is 3.14 eV in the ab plane and 3.71 along c, with a root mean square of 3.34. On their own k-mesh, these sums have 0.80 states per eV and atom at the Fermi level.", "The resistivity times λ is 17.4 × 10⁻¹⁶ Ω m² in the ab plane and 13.8 along c, with a harmonic mean of 16.0."]}, "run_times": {"this_property": ["r²SCAN single point with band energies, 4 runs (5 atoms, 512 k-points): from 13 s (bands at 89 k-points) to 22 s (bands at 320 k-points) on 4 vCPUs (AMD EPYC), summing to 72 s.", "r²SCAN single point with band energies (5 atoms, 512 k-points, bands at 525 k-points): 9 s on 16 vCPUs (AMD EPYC).", "BoltzTraP2, band interpolation and Boltzmann transport, 3 runs (5 atoms, 4 bands): from 3 s (89 irreducible k-points) to 4 s (525 irreducible k-points) on 4 vCPUs (Intel Xeon), summing to 11 s.", "Together these used 7.9 vCPU-minutes."]}}